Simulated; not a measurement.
{"formula": "CaAl2Si2O8", "space_group": "P-1", "property": "point defect", "of": {"defect": "Nd on Ca's site", "site": ["Ca", "2i", 0.1892, 0.0816, 0.0767]}, "method": {"name": "r²SCAN supercell at one k-point, searched from several starting structures in PBEsol, corrected for its size, and set against HSE06's band edges, with the 4f electrons of Nd held in the core, as many as Nd³⁺ has", "program": "VASP 6.6.1, with our DFT code for the band edges and the permittivity, and pydefect 0.10.1 for the correction", "known_error": "This sort of defect wasn't checked systematically, but donors' levels deeper than 0.1 eV were 0.4 eV from measured ones on average, and anion vacancies' 0.6 eV; any level at which the 4f shell of Nd gains or loses an electron is missing, and so is any charge that needs one; formation energies were 0.5 eV off for Schottky and Frenkel pairs, nearly all in halides, and a like calculation of neutral oxygen vacancies was 0.8 eV off."}, "notes": ["The remaining notes are on the crystal's structure and ground state.", "The gap in r²SCAN is typically 20 to 30% too narrow, by our tests."], "caution": "Some of these results are doubtful; see the notes after them.", "values": {"host_band_gap_eV": 6.72, "stable_charges": [1, 0], "further_charges_may_be_stable": true, "transition_levels": [{"charges": "+1/0", "above_valence_band_eV": null, "below_conduction_band_eV": null}], "formation_energy_with_fermi_level_at_valence_band_top_eV": {"+1": -4.07, "0": null, "-1": 8.52}, "formation_energy_with_fermi_level_in_mid_gap_eV": -0.71, "growth_for_these_energies": {"favours_the_defect": "most", "chemical_potentials_from_elements_at_0_K_eV": {"Nd": -3.09, "Ca": -2.96}, "in_equilibrium_with": ["elemental Si", "solid SiO₂ from the Materials Project", "solid Al₂SiO₅ from the Materials Project", "solid Ca₃Al₂Si₃O₁₂ from the Materials Project", "solid Nd₂Si₂O₇ from the Materials Project"]}, "unpaired_electrons_outside_4f_shells": {"+1": 0, "0": 1}}, "structure": {"cell": {"a": 8.149, "b": 8.765, "c": 9.474, "alpha": 89.68, "beta": 82.3, "gamma": 84.89}, "sites": [["Ca", "2i", 0.1892, 0.0816, 0.0767], ["Ca", "2i", 0.2677, 0.4224, 0.5], ["Al", "2i", 0.0238, 0.7778, 0.555], ["Al", "2i", 0.1114, 0.7278, 0.0475], ["Al", "2i", 0.3802, 0.4324, 0.8101], ["Al", "2i", 0.4997, 0.0598, 0.3112], ["Si", "2i", 0.0016, 0.4458, 0.2061], ["Si", "2i", 0.1064, 0.07, 0.706], ["Si", "2i", 0.4044, 0.7607, 0.4459], ["Si", "2i", 0.4762, 0.7462, 0.9544], ["O", "2i", 0.0066, 0.0651, 0.331], ["O", "2i", 0.0088, 0.7002, 0.8982], ["O", "2i", 0.026, 0.12, 0.8703], ["O", "2i", 0.0664, 0.3778, 0.3531], ["O", "2i", 0.089, 0.2071, 0.5901], ["O", "2i", 0.1337, 0.5592, 0.1377], ["O", "2i", 0.1828, 0.4658, 0.7539], ["O", "2i", 0.2282, 0.6983, 0.5108], ["O", "2i", 0.2924, 0.8255, 0.0217], ["O", "2i", 0.295, 0.0102, 0.7122], ["O", "2i", 0.3725, 0.9148, 0.3596], ["O", "2i", 0.3955, 0.2802, 0.9289], ["O", "2i", 0.4329, 0.1314, 0.1536], ["O", "2i", 0.4455, 0.5958, 0.8723], ["O", "2i", 0.4748, 0.2154, 0.4325], ["O", "2i", 0.4974, 0.3887, 0.6414]], "relaxed_in": "r²SCAN", "starting_structure": "a calculated one from the Materials Project"}, "ground_state": {"method": "r²SCAN", "program": "our DFT code", "energy_above_hull_meV_per_atom": 4, "magnetic_order": "none"}, "notes_on_the_results": {"notes": ["Charges from +1 to −1 were calculated, in a supercell of 104 atoms whose images lie 11.4 Å apart. There, at one mean-value k-point, away from Γ, VASP relaxed 13 defect structures with PBEsol, and then, with r²SCAN, the best at each charge that the defect held. A relaxation stops, often at its first step in the second functional, once it is predicted to gain under 4 meV more in the first or 8 meV in the second, and that gain is counted. One that runs out of steps may have up to 50 meV left. The size correction (after Kumagai and Oba) uses a static permittivity of 5.5 to 10.2 by axis. Of two sites it is on the one that is lowest at a charge of +1, by 0.02 eV in PBEsol. Its other charges were started only there, and on another site its levels may differ.", "Aligned by the mean electrostatic potential, HSE06's valence-band top lies 0.84 eV below r²SCAN's, and its conduction-band bottom 0.27 eV above r²SCAN's, whose gap is 5.61 eV with the supercell's settings. Unless it is said below, a deep level stays put while those edges move, so its depth changes by that edge's shift.", "It isn't known whether the defect can turn negative.", "At a charge of +1, it has 7 O at 2.31 to 2.67 Å, where Ca had 7 O at 2.28 to 2.77 Å. At a charge of 0 the defect has the localised electron. 86% of its orbital is on one Nd. The Nd's 7 bonds to O, of 2.31 to 2.67 Å, lengthen by between 0.05 and 0.14 Å.", "At a charge of −1 it or the atoms near it can rearrange, but the best such structure that was found misses being stable by 0.50 eV where it comes nearest: it has 7 O at 2.31 to 2.77 Å, where Ca had 7 O at 2.28 to 2.77 Å, and lies 0.4 Å off the site, and one O atom has moved 0.9 Å away from the defect's site.", "These energies put the crystal 4 meV per atom above its competing phases of other formulas, which is within the functional's error, so it is taken as level with them, which narrows the chemical potentials' range or fixes them.", "The following capture's numbers are only for information, and aren't settled, since the energy of one of its two charges isn't. At a charge of 0 the defect can capture a hole from the valence-band top, which frees 5.36 eV. The atoms then move, by 2.6 amu^½ Å in mass-weighted distance, and give 1.09 eV to phonons, so the emission peaks at 4.26 eV. Of that relaxation, 0.44 eV is the correction for the cell's size, mostly for the ions' polarisation beyond it. The motion and its forces are only those within the cell. By the forces that set off that motion, the phonons' mean energy is 74 meV, and so the Huang–Rhys factor is 15. That makes the band 0.67 eV wide at half its height in the cold, and 0.71 eV at 300 K. The two states' parabolas cross 4.2 eV up, which is the classical barrier to capture without light. Any error in HSE06's gap passes into these energies.", "The 4f electrons of Nd are held in the core, so any band edge, level or trapping that they would bring is left out. At a charge of −1 the extra electrons spread widely from each of the search's usual starting structures that settled in PBEsol, whose conduction band lies too low. So four distorted starting structures were relaxed again at a k-point where that band lies 0.65 eV higher. The lowest structure that kept those electrons localised was relaxed in r²SCAN at the usual k-point, and kept them there too.", "At a charge of 0 the electron settles deeply on Nd, whose empty d levels r²SCAN may put far too low, so that charge's energy and levels aren't settled.", "These numbers aren't settled, and are only for information. With the Fermi level at the valence-band top, the formation energy came out at 1.29 eV at a charge of 0. A localised carrier's energy is from an orbital of the distorted cell without it, and moves with its band edge from r²SCAN to HSE06. Counted from the valence-band top, the runs put the level (+1/0) at 5.36 eV.", "O₂ is taken as no richer than at 1000 K and 1 bar, and all else is at 0 K. With the Fermi level less than 4.07 eV above the valence-band top its energy is below zero, so it would form until it had pushed the Fermi level back.", "Only the nearest neighbours are listed, so longer bonds may be left out. HSE06 often makes so wide a gap too narrow, by a few tenths of an eV or, in the widest, by over 2 eV, so levels may lie further from one edge or both than is given, and one just inside the true gap may be missed. The edges' error also passes into the formation energies of charged states, and of those with a shallow or localised carrier.", "Another form of this crystal is 4 meV per atom lower, so this one may be unstable to a distortion that this supercell can't hold."]}, "run_times": {"this_property": ["Our DFT code, r²SCAN single point (52 atoms, 16 k-points): 9 s on 16 vCPUs (AMD EPYC).", "Our DFT code, HSE06 single point (52 atoms, 12 k-points): 2.5 min on 32 vCPUs (AMD EPYC).", "Our DFT code, r²SCAN single point with band energies (52 atoms, 36 k-points, bands at 4 k-points): 17 s on 16 vCPUs (AMD EPYC).", "Our DFT code, r²SCAN DFPT Γ-point phonons, permittivity and Born charges with their ground state (52 atoms, 16 k-points, further k-points of its own for the field's response): 9 s on one H100 GPU.", "pydefect, finite-size charge corrections, 17 runs: 2 to 4 s each on 4 vCPUs, summing to 47 s.", "Its runs, timed or not, include those on the perfect crystal, and any on an element, but not those behind its hull of competing phases."]}}